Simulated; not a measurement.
{"material": "AuAl₂ on AlGaAs₂(001)", "family": "semiconductors under one contact", "design": {"semiconductor": "AlGaAs2", "face": "(001)", "contact": "AuAl2"}, "name": "AuAl₂ on AlGaAs₂(001)", "semiconductor": "AlGaAs2", "semiconductor_face": "(001)", "contact": "AuAl2", "contact_structure": "fluorite type", "contact_space_group": "Fm-3m", "spin": "none, so any magnetic order is left out", "terminating_element": null, "segregated_element": null, "method": "Periodic cells of alternating semiconductor and contact, each with two interfaces and its own orientation of the contact, which takes the strain. The learned potential PET-MAD chose each cell's endings and arrangement. Our DFT code then relaxed all but the semiconductor's middle in r²SCAN (PAW, 480 eV). A barrier joins r²SCAN's Fermi level to the bulk's HSE06 band edges through the electrostatic potential in that middle, with spin–orbit coupling in the valence edge. It and the interface energy are means of the cell's two interfaces. The interface energy is against the bulk semiconductor and the strained contact, whose strain energy is the learned potential's, at the chemical potentials given, which are in the middle of any range that is left free, and against the pure element for any added atoms. That with no reservoir has each cell at the potentials that favour it least, of those that the two crystals allow with the difference between the two mixed elements held as given. A relaxation has settled once its forces are under 0.12 eV/Å and the next step promises under 0.03 eV, or once they are under 0.35 eV/Å and two steps have gained under 0.03 eV.", "check_against_measurements": {"summary": "The calculated electron barriers were compared with 84 published values, for cleanly laid metals and a few silicides on 16 semiconductors, and their difference between two semiconductors under one contact was 0.42 eV off (root mean square), or 0.38 eV without two partly finished cases. Diamond, SiC, GaN and ZnO were then set aside, as their barriers had been 0.6 to 1.2 eV off in separate checks of changing the contact, and on the other eleven it was 0.30 eV off, against 0.58 eV for predicting none, with barriers that were 0.16 eV too low on average, and nearly 0.4 eV on ZnS, ZnTe and CdTe. The difference between two contacts on one III–V crystal was worse than predicting none, and so was that between two nitrides or other such compounds on Si or Ge. On Ge, counting a later comparison, six of the seven contacts that were calculated under 0.35 eV measure 0.49 to 0.60. The ordered alloys, InAs, GaSb, AlSb, AlP, BP, BAs, BeTe, CdSe, the polar faces of CdS, compound contacts on any of these but Si and Ge, hole barriers, interface energies and the effect of changing the face are unchecked.", "properties": {"electron barrier": {"bar": "missed, with an error in a change of 0.42 eV, against a bar of 0.40 and 1.50 for predicting no change, once two partly finished cases are counted", "least_change_taken_as_resolved": "0.45 eV"}}, "failed": {"a barrier's change between two contacts on one III–V crystal": "an error in a change of 0.22 eV, against a bar of 0.40 and 0.17 for predicting no change", "a barrier's change between two nitrides or other such compounds on Si or Ge": "an error in a change of 0.36 eV, against a bar of 0.40 and 0.26 for predicting no change"}}, "notes": ["arsenic's chemical potential is against its layers as r²SCAN relaxed them, which lie much further apart than in grey arsenic", "every interface is clean and at 0 K; the search lets the outer 3 to 4 Å of each crystal mix, which for a reactive metal can take up most or all of the contact, as that may be only 11 Å thick", "the search is short and can miss the lowest arrangement, and the barriers have no image lowering or band bending", "the k-mesh is shifted to leave out the zone's centre, so states at a band's very edge aren't sampled; a negative barrier means that the Fermi level lies in the band, and its size is rough", "VASP supplied the band edges' small steps from the k-mesh to the true extrema, and the spin–orbit shift", "the two mixed elements' chemical potentials differ as the energies of formation of AlAs and GaAs do, or as nearly as the contact allows", "AlGaAs₂ is an ordered crystal, which stands for the alloy with equal parts", "a parent compound's calculated gap is 0.2 to 0.4 eV too narrow, so this crystal's is probably narrower than the real alloy's"], "caution": "Some of these results are doubtful; see the notes after them.", "electron_barrier_eV": 1.13, "hole_barrier_eV": 0.61, "hse06_band_gap_eV": 1.74, "interface_energy_J_per_m2": 0.97, "interface_energy_with_no_reservoir_J_per_m2": 1.07, "values_are": "means over the cells", "cells_without_a_result": 0, "barrier_standard_error_eV": 0.1, "barrier_standard_error_is": "from these cells' scatter", "chemical_potentials_against_the_elements_eV": {"Al": -0.54, "Ga": -0.19, "As": -0.71, "Au": -0.38}, "cells": [{"contact_face": "(100)", "contact_strains_percent": [5.6, 5.6], "area_angstrom2": 80.6, "formula": "Al52As40Au20Ga25", "electron_barrier_eV": 1.17, "hole_barrier_eV": 0.57, "interface_energy_J_per_m2": 0.93, "k_mesh": [4, 4, 1], "largest_force_eV_per_angstrom": 0.081, "relaxation_settled": true, "thickest_mixed_layer_angstrom": 0.0, "contact_atoms": 52, "contact_atoms_over_3.6_angstrom_from_the_semiconductors": 28, "structure_from_the_learned_potential": {"lattice_angstrom": [[4.015, 8.029, 0.0], [-8.029, 4.015, 0.0], [4.002, -0.024, 36.36]], "species": ["Au", "Au", "Au", "Au", "Al", "Al", "Al", "Al", "Al", "Al", "Al", "Al", "Au", "Au", "Au", "Au", "Ga", "Ga", "Ga", "Ga", "Ga", "As", "As", "As", "As", "As", "Al", "Al", "Al", "Al", "Al", "As", "As", "As", "As", "As", "Ga", "Ga", "Ga", "Ga", "Ga", "As", "As", "As", "As", "As", "Al", "Al", "Al", "Al", "Al", "As", "As", "As", "As", "As", "Ga", "Ga", "Ga", "Ga", "Ga", "As", "As", "As", "As", "As", "Al", "Al", "Al", "Al", "Al", "As", "As", "As", "As", "As", "Ga", "Ga", "Ga", "Ga", "Ga", "As", "As", "As", "As", "As", "Al", "Al", "Al", "Al", "Al", "As", "As", "As", "As", "As", "Ga", "Ga", "Ga", "Ga", "Ga", "Au", "Au", "Au", "Au", "Al", "Al", "Al", "Al", "Al", "Al", "Al", "Al", "Au", "Au", "Au", "Au", "Al", "Al", "Al", "Al", "Al", "Al", "Al", "Al", "Au", "Au", "Au", "Au", "Al", "Al", "Al", "Al", "Al", "Al", "Al", "Al"], "cartesian_positions_angstrom": [[0.008, 6.034, -16.833], [-6.01, 4.02, -16.82], [-4.009, 8.037, -16.781], [-1.993, 2.019, -16.58], [-0.082, 0.608, -15.378], [-3.914, 3.411, -15.374], [-1.733, 7.318, -15.363], [-2.685, 9.982, -15.378], [-5.337, 6.091, -15.378], [1.744, 4.744, -15.364], [-1.191, 4.302, -15.251], [1.207, 7.769, -15.252], [-3.203, 5.66, -14.178], [3.214, 6.406, -14.175], [0.553, 2.727, -14.167], [-0.549, 9.331, -14.157], [-4.017, 8.043, -13.023], [-4.087, 3.564, -12.717], [0.073, 0.483, -12.716], [0.062, 7.283, -12.624], [-0.062, 4.75, -12.611], [-2.031, 8.05, -11.42], [-5.994, 8.02, -11.411], [2.079, 8.021, -11.344], [-2.081, 4.033, -11.334], [-6.022, 4.022, -11.305], [2.1, 5.993, -9.943], [-2.098, 6.067, -9.943], [-2.026, 10.006, -9.932], [-6.005, 6.064, -9.928], [-2.009, 2.011, -9.922], [0.001, 6.028, -8.604], [0.006, 2.01, -8.525], [-0.008, 10.039, -8.526], [-3.988, 10.02, -8.471], [-4.04, 6.047, -8.47], [-0.003, 4.042, -7.13], [0.006, 8.01, -7.127], [-4.016, 4.012, -7.089], [-8.024, 4.024, -7.087], [-4.014, 8.034, -7.043], [-6.02, 4.015, -5.658], [1.987, 4.019, -5.66], [2.002, 8.028, -5.672], [-1.998, 4.016, -5.673], [-1.985, 8.026, -5.66], [-2.007, 10.037, -4.256], [-6.022, 6.022, -4.256], [2.007, 6.022, -4.256], [-2.007, 2.007, -4.256], [-2.007, 6.022, -4.256], [0.0, 10.037, -2.844], [-4.015, 6.022, -2.844], [-4.015, 10.037, -2.844], [0.0, 2.007, -2.844], [0.0, 6.022, -2.844], [-4.015, 4.015, -1.422], [-4.015, 8.029, -1.422], [0.0, 0.0, -1.422], [0.0, 4.015, -1.422], [0.0, 8.029, -1.422], [-6.022, 4.015, 0.0], [2.007, 4.015, 0.0], [2.007, 8.029, 0.0], [-2.007, 4.015, 0.0], [-2.007, 8.029, 0.0], [-2.007, 10.037, 1.411], [-6.022, 6.022, 1.411], [2.007, 6.022, 1.411], [-2.007, 2.007, 1.411], [-2.007, 6.022, 1.411], [0.0, 10.037, 2.822], [-4.015, 6.022, 2.822], [-4.015, 10.037, 2.822], [0.0, 2.007, 2.822], [0.0, 6.022, 2.822], [-4.015, 4.015, 4.245], [-4.015, 8.029, 4.245], [0.0, 0.0, 4.245], [0.0, 4.015, 4.245], [0.0, 8.029, 4.245], [-6.024, 4.001, 5.675], [2.01, 4.02, 5.676], [1.994, 8.005, 5.644], [-2.007, 4.011, 5.722], [-1.992, 8.047, 5.643], [-6.022, 6.016, 7.068], [-1.97, 10.017, 7.09], [1.971, 6.032, 7.089], [-2.043, 1.933, 7.094], [-1.97, 6.09, 7.092], [-4.016, 10.026, 8.46], [-4.003, 6.083, 8.49], [-0.011, 1.926, 8.493], [-0.016, 10.001, 8.576], [0.014, 6.035, 8.576], [-3.271, 4.072, 9.77], [-0.745, 3.934, 9.775], [-4.498, 8.093, 9.864], [-7.549, 3.928, 9.865], [-0.004, 8.015, 10.184], [1.282, 4.597, 11.301], [-5.298, 3.421, 11.299], [-1.608, 0.816, 11.318], [-2.411, 7.202, 11.325], [-0.255, 2.82, 12.409], [-3.768, 5.192, 12.41], [1.937, 6.726, 12.53], [-1.947, 9.324, 12.536], [-0.733, 5.762, 12.529], [-3.289, 2.245, 12.531], [-7.4, 4.099, 12.524], [-4.65, 7.931, 12.527], [-6.027, 6.015, 13.753], [-4.022, 10.031, 13.966], [-0.006, 8.021, 13.955], [-2.012, 4.005, 13.985], [-3.016, 1.996, 15.357], [-6.998, 4.039, 15.345], [-1.008, 6.015, 15.356], [-5.054, 7.989, 15.344], [-2.015, 9.016, 15.362], [1.998, 7.027, 15.361], [-4.068, 5.019, 15.298], [0.036, 2.991, 15.298], [1.007, 4.985, 16.766], [-3.038, 7.007, 16.751], [-0.986, 0.998, 16.754], [-5.03, 3.022, 16.769], [1.999, 7.015, 18.164], [-2.009, 9.019, 18.163], [0.036, 2.965, 18.171], [-4.053, 5.039, 18.171], [-0.999, 6.011, 18.158], [-5.037, 7.97, 18.221], [-3.031, 1.987, 18.158], [-7.02, 4.051, 18.223]]}, "structure_relaxed_in_r2scan": {"lattice_angstrom": [[4.015, 8.029, 0.0], [-8.029, 4.015, 0.0], [4.003, -0.021, 36.289]], "species": ["Au", "Au", "Au", "Au", "Al", "Al", "Al", "Al", "Al", "Al", "Al", "Al", "Au", "Au", "Au", "Au", "Ga", "Ga", "Ga", "Ga", "Ga", "As", "As", "As", "As", "As", "Al", "Al", "Al", "Al", "Al", "As", "As", "As", "As", "As", "Ga", "Ga", "Ga", "Ga", "Ga", "As", "As", "As", "As", "As", "Al", "Al", "Al", "Al", "Al", "As", "As", "As", "As", "As", "Ga", "Ga", "Ga", "Ga", "Ga", "As", "As", "As", "As", "As", "Al", "Al", "Al", "Al", "Al", "As", "As", "As", "As", "As", "Ga", "Ga", "Ga", "Ga", "Ga", "As", "As", "As", "As", "As", "Al", "Al", "Al", "Al", "Al", "As", "As", "As", "As", "As", "Ga", "Ga", "Ga", "Ga", "Ga", "Au", "Au", "Au", "Au", "Al", "Al", "Al", "Al", "Al", "Al", "Al", "Al", "Au", "Au", "Au", "Au", "Al", "Al", "Al", "Al", "Al", "Al", "Al", "Al", "Au", "Au", "Au", "Au", "Al", "Al", "Al", "Al", "Al", "Al", "Al", "Al"], "cartesian_positions_angstrom": [[0.005, 6.029, -16.842], [-6.012, 4.021, -16.8], [-4.009, 8.038, -16.758], [-1.999, 2.013, -16.626], [-0.097, 0.627, -15.361], [-3.903, 3.394, -15.357], [-1.67, 7.32, -15.309], [-2.614, 9.982, -15.341], [-5.402, 6.093, -15.341], [1.679, 4.736, -15.311], [-1.223, 4.303, -15.255], [1.234, 7.756, -15.256], [-3.238, 5.69, -14.232], [3.249, 6.363, -14.235], [0.503, 2.729, -14.105], [-0.494, 9.325, -14.099], [-4.018, 8.037, -13.043], [-4.054, 3.606, -12.734], [0.04, 0.422, -12.736], [0.086, 7.271, -12.585], [-0.085, 4.775, -12.585], [-2.04, 8.057, -11.429], [-5.99, 8.009, -11.424], [2.07, 8.04, -11.312], [-2.069, 4.013, -11.31], [-6.022, 4.019, -11.34], [2.092, 5.989, -9.947], [-2.092, 6.064, -9.947], [-2.022, 10.015, -9.946], [-6.008, 6.05, -9.945], [-2.007, 2.01, -9.894], [0.0, 6.025, -8.596], [0.015, 2.01, -8.515], [-0.016, 10.038, -8.516], [-3.988, 10.02, -8.479], [-4.042, 6.043, -8.478], [0.001, 4.039, -7.123], [-0.0, 8.01, -7.122], [-4.016, 4.013, -7.089], [-8.027, 4.02, -7.088], [-4.015, 8.031, -7.052], [-6.021, 4.015, -5.666], [1.992, 4.02, -5.666], [2.0, 8.028, -5.679], [-2.0, 4.017, -5.679], [-1.992, 8.025, -5.666], [-2.007, 10.037, -4.256], [-6.022, 6.022, -4.256], [2.007, 6.022, -4.256], [-2.007, 2.007, -4.256], [-2.007, 6.022, -4.256], [0.0, 10.037, -2.844], [-4.015, 6.022, -2.844], [-4.015, 10.037, -2.844], [0.0, 2.007, -2.844], [0.0, 6.022, -2.844], [-4.015, 4.015, -1.422], [-4.015, 8.029, -1.422], [0.0, 0.0, -1.422], [0.0, 4.015, -1.422], [0.0, 8.029, -1.422], [-6.022, 4.015, 0.0], [2.007, 4.015, 0.0], [2.007, 8.029, 0.0], [-2.007, 4.015, 0.0], [-2.007, 8.029, 0.0], [-2.007, 10.037, 1.411], [-6.022, 6.022, 1.411], [2.007, 6.022, 1.411], [-2.007, 2.007, 1.411], [-2.007, 6.022, 1.411], [0.0, 10.037, 2.822], [-4.015, 6.022, 2.822], [-4.015, 10.037, 2.822], [0.0, 2.007, 2.822], [0.0, 6.022, 2.822], [-4.015, 4.015, 4.245], [-4.015, 8.029, 4.245], [0.0, 0.0, 4.245], [0.0, 4.015, 4.245], [0.0, 8.029, 4.245], [-6.023, 3.996, 5.667], [2.008, 4.027, 5.667], [1.995, 8.003, 5.647], [-2.007, 4.011, 5.717], [-1.995, 8.049, 5.647], [-6.022, 6.018, 7.046], [-1.983, 10.022, 7.104], [1.983, 6.029, 7.104], [-2.043, 1.937, 7.097], [-1.972, 6.085, 7.097], [-4.015, 10.029, 8.497], [-4.022, 6.076, 8.465], [0.007, 1.941, 8.466], [-0.023, 10.0, 8.582], [0.022, 6.044, 8.581], [-3.258, 4.096, 9.744], [-0.76, 3.919, 9.744], [-4.44, 8.062, 9.891], [-7.609, 3.967, 9.891], [-0.002, 8.02, 10.202], [1.284, 4.532, 11.255], [-5.302, 3.483, 11.254], [-1.655, 0.773, 11.391], [-2.364, 7.243, 11.391], [-0.269, 2.79, 12.422], [-3.752, 5.223, 12.423], [1.94, 6.646, 12.512], [-1.946, 9.399, 12.514], [-0.723, 5.694, 12.48], [-3.298, 2.317, 12.482], [-7.392, 4.11, 12.519], [-4.657, 7.918, 12.519], [-6.026, 6.014, 13.799], [-4.019, 10.03, 13.964], [-0.004, 8.023, 13.941], [-2.011, 4.007, 14.007], [-3.012, 1.995, 15.337], [-7.002, 4.035, 15.32], [-1.007, 6.019, 15.336], [-5.048, 7.992, 15.32], [-2.014, 9.002, 15.319], [2.002, 7.037, 15.317], [-4.072, 4.99, 15.278], [0.046, 3.018, 15.279], [1.018, 5.003, 16.749], [-3.019, 6.997, 16.716], [-1.003, 1.011, 16.717], [-5.04, 3.004, 16.75], [1.994, 7.016, 18.131], [-2.005, 9.022, 18.131], [0.028, 2.972, 18.141], [-4.047, 5.035, 18.141], [-0.985, 6.012, 18.148], [-5.007, 7.963, 18.184], [-3.04, 1.99, 18.148], [-7.048, 4.054, 18.184]]}}, {"contact_face": "(110)", "contact_strains_percent": [0.2, -5.5], "area_angstrom2": 96.7, "formula": "Al75As52Au28Ga24", "electron_barrier_eV": 1.09, "hole_barrier_eV": 0.65, "interface_energy_J_per_m2": 0.97, "rough_electron_barriers_at_the_semiconductors_upper_and_lower_faces_from_the_field_in_its_middle_eV": [1.24, 0.93], "k_mesh": [4, 2, 1], "largest_force_eV_per_angstrom": 0.088, "relaxation_settled": true, "thickest_mixed_layer_angstrom": 0.0, "contact_atoms": 79, "contact_atoms_over_3.6_angstrom_from_the_semiconductors": 63, "structure_from_the_learned_potential": {"lattice_angstrom": [[8.029, 0.0, 0.0], [0.0, 12.044, 0.0], [-2.021, 0.011, 38.798]], "species": ["Al", "Al", "Al", "Al", "Al", "Al", "Au", "Au", "Al", "Al", "Au", "Au", "Au", "Au", "Au", "Au", "Al", "Al", "Al", "Al", "Al", "As", "As", "As", "As", "As", "As", "Al", "Al", "Al", "Al", "Al", "Al", "As", "As", "As", "As", "As", "As", "Ga", "Ga", "Ga", "Ga", "Ga", "Ga", "As", "As", "As", "As", "As", "As", "Al", "Al", "Al", "Al", "Al", "Al", "As", "As", "As", "As", "As", "As", "Ga", "Ga", "Ga", "Ga", "Ga", "Ga", "As", "As", "As", "As", "As", "As", "Al", "Al", "Al", "Al", "Al", "Al", "As", "As", "As", "As", "As", "As", "Ga", "Ga", "Ga", "Ga", "Ga", "Ga", "As", "As", "As", "As", "As", "As", "Al", "Al", "Al", "Al", "Al", "Al", "As", "As", "As", "As", "As", "As", "Ga", "Ga", "Ga", "Ga", "Ga", "Ga", "As", "As", "As", "As", "Al", "Al", "Au", "Au", "Al", "Al", "Au", "Au", "Al", "Al", "Al", "Al", "Au", "Au", "Al", "Al", "Al", "Al", "Au", "Au", "Al", "Al", "Al", "Al", "Al", "Al", "Al", "Al", "Al", "Al", "Au", "Au", "Au", "Au", "Al", "Al", "Al", "Al", "Al", "Al", "Al", "Al", "Au", "Au", "Au", "Au", "Al", "Al", "Al", "Al", "Al", "Al", "Al", "Al", "Au", "Au", "Au", "Au"], "cartesian_positions_angstrom": [[1.929, 8.975, -15.258], [6.121, 8.971, -15.258], [6.168, 11.832, -15.15], [1.88, 11.831, -15.149], [2.267, 3.006, -15.074], [5.777, 3.01, -15.068], [4.022, 7.523, -15.171], [0.011, 7.299, -15.14], [5.744, 5.736, -14.984], [2.31, 5.728, -14.976], [4.024, 1.19, -15.032], [0.008, 4.497, -15.018], [0.008, 1.598, -14.824], [4.025, 10.307, -14.255], [0.008, 10.284, -14.058], [4.019, 4.048, -13.388], [4.014, 8.268, -12.749], [-0.001, 8.12, -12.738], [4.015, 0.163, -12.672], [0.0, 0.315, -12.622], [0.004, 3.437, -12.723], [5.939, 3.956, -11.532], [2.098, 3.95, -11.531], [2.016, 8.02, -11.325], [6.012, 8.023, -11.324], [6.009, 0.074, -11.245], [2.02, 0.072, -11.246], [6.025, 5.922, -10.012], [2.002, 5.918, -10.013], [2.052, 2.111, -9.891], [5.979, 2.114, -9.893], [2.006, 10.044, -9.897], [6.022, 10.046, -9.897], [8.03, 6.004, -8.568], [4.013, 5.989, -8.57], [0.001, 2.064, -8.523], [-0.0, 10.05, -8.501], [4.014, 10.04, -8.496], [4.016, 2.038, -8.444], [8.03, 8.011, -7.112], [4.016, 7.999, -7.115], [8.031, 4.04, -7.085], [0.002, 0.039, -7.098], [4.017, 4.042, -7.06], [4.017, 0.007, -7.063], [6.037, 0.002, -5.668], [6.032, 4.025, -5.663], [6.023, 8.018, -5.689], [1.997, 0.003, -5.669], [2.002, 4.025, -5.664], [2.01, 8.018, -5.69], [6.022, 10.037, -4.256], [6.022, 2.007, -4.256], [6.022, 6.022, -4.256], [2.007, 10.037, -4.256], [2.007, 2.007, -4.256], [2.007, 6.022, -4.256], [0.0, 10.037, -2.844], [0.0, 2.007, -2.844], [0.0, 6.022, -2.844], [4.015, 10.037, -2.844], [4.015, 2.007, -2.844], [4.015, 6.022, -2.844], [0.0, 0.0, -1.422], [8.029, 4.015, -1.422], [8.029, 8.029, -1.422], [4.015, 12.044, -1.422], [4.015, 4.015, -1.422], [4.015, 8.029, -1.422], [6.022, 0.0, 0.0], [6.022, 4.015, 0.0], [6.022, 8.029, 0.0], [2.007, 0.0, 0.0], [2.007, 4.015, 0.0], [2.007, 8.029, 0.0], [6.022, 10.037, 1.411], [6.022, 2.007, 1.411], [6.022, 6.022, 1.411], [2.007, 10.037, 1.411], [2.007, 2.007, 1.411], [2.007, 6.022, 1.411], [0.0, 10.037, 2.822], [0.0, 2.007, 2.822], [0.0, 6.022, 2.822], [4.015, 10.037, 2.822], [4.015, 2.007, 2.822], [4.015, 6.022, 2.822], [0.0, 0.0, 4.245], [8.029, 4.015, 4.245], [8.029, 8.029, 4.245], [4.015, 12.044, 4.245], [4.015, 4.015, 4.245], [4.015, 8.029, 4.245], [6.022, 0.034, 5.716], [6.022, 3.992, 5.651], [6.022, 8.008, 5.705], [2.007, 0.006, 5.677], [2.008, 3.987, 5.654], [2.008, 8.049, 5.668], [2.008, 6.002, 7.012], [2.006, 10.059, 7.069], [6.021, 10.052, 7.079], [6.022, 5.944, 7.076], [2.003, 2.005, 7.101], [6.018, 2.065, 7.147], [0.029, 5.882, 8.429], [3.987, 5.879, 8.432], [8.034, 10.074, 8.499], [4.007, 10.074, 8.497], [0.018, 2.099, 8.57], [3.986, 2.095, 8.57], [4.013, 7.939, 9.685], [0.01, 7.938, 9.686], [0.003, 0.051, 9.92], [4.012, 0.048, 9.921], [0.67, 4.054, 10.065], [3.329, 4.05, 10.065], [6.026, 7.786, 11.059], [2.012, 7.794, 11.074], [6.021, 0.286, 11.494], [2.006, 0.268, 11.501], [6.015, 2.62, 12.596], [2.001, 2.594, 12.611], [4.015, 4.24, 12.568], [8.021, 4.24, 12.57], [6.018, 5.842, 12.588], [2.003, 5.872, 12.641], [8.029, 10.882, 12.821], [4.02, 10.882, 12.822], [6.022, 9.33, 12.916], [2.007, 9.331, 12.933], [4.015, 5.85, 14.712], [8.019, 5.849, 14.714], [6.02, 7.496, 14.782], [2.005, 7.505, 14.813], [4.004, 2.99, 14.797], [8.018, 2.989, 14.799], [4.015, 9.106, 14.874], [8.023, 9.106, 14.874], [6.011, 1.462, 15.004], [1.997, 1.453, 15.012], [8.014, -0.041, 15.09], [4.005, -0.042, 15.09], [6.013, -0.009, 17.127], [6.015, 6.029, 16.971], [1.999, -0.03, 17.125], [1.999, 6.051, 17.0], [2.0, 2.885, 17.117], [2.0, 8.869, 17.072], [6.014, 2.9, 17.118], [6.015, 8.853, 17.043], [8.015, 10.43, 17.09], [8.03, 4.455, 16.995], [4.016, 10.429, 17.091], [4.001, 4.456, 16.994], [4.029, 9.006, 19.248], [3.996, 3.028, 19.245], [8.003, 9.008, 19.248], [8.036, 3.026, 19.246], [8.008, 11.895, 19.246], [8.047, 5.836, 19.236], [4.024, 11.892, 19.246], [3.986, 5.837, 19.236], [6.018, 7.393, 19.187], [6.017, 1.456, 19.275], [2.002, 7.435, 19.24], [2.004, 1.424, 19.267], [2.0, 6.061, 21.437], [2.003, -0.062, 21.419], [6.016, 5.984, 21.34], [6.017, 0.094, 21.508], [6.018, 8.775, 21.396], [6.015, 2.847, 21.463], [2.001, 8.92, 21.373], [2.004, 2.757, 21.476], [3.969, 4.412, 21.458], [4.074, 10.467, 21.402], [8.067, 4.41, 21.458], [7.964, 10.469, 21.402]]}, "structure_relaxed_in_r2scan": {"lattice_angstrom": [[8.029, 0.0, 0.0], [0.0, 12.044, 0.0], [-2.018, 0.01, 38.727]], "species": ["Al", "Al", "Al", "Al", "Al", "Al", "Au", "Au", "Al", "Al", "Au", "Au", "Au", "Au", "Au", "Au", "Al", "Al", "Al", "Al", "Al", "As", "As", "As", "As", "As", "As", "Al", "Al", "Al", "Al", "Al", "Al", "As", "As", "As", "As", "As", "As", "Ga", "Ga", "Ga", "Ga", "Ga", "Ga", "As", "As", "As", "As", "As", "As", "Al", "Al", "Al", "Al", "Al", "Al", "As", "As", "As", "As", "As", "As", "Ga", "Ga", "Ga", "Ga", "Ga", "Ga", "As", "As", "As", "As", "As", "As", "Al", "Al", "Al", "Al", "Al", "Al", "As", "As", "As", "As", "As", "As", "Ga", "Ga", "Ga", "Ga", "Ga", "Ga", "As", "As", "As", "As", "As", "As", "Al", "Al", "Al", "Al", "Al", "Al", "As", "As", "As", "As", "As", "As", "Ga", "Ga", "Ga", "Ga", "Ga", "Ga", "As", "As", "As", "As", "Al", "Al", "Au", "Au", "Al", "Al", "Au", "Au", "Al", "Al", "Al", "Al", "Au", "Au", "Al", "Al", "Al", "Al", "Au", "Au", "Al", "Al", "Al", "Al", "Al", "Al", "Al", "Al", "Al", "Al", "Au", "Au", "Au", "Au", "Al", "Al", "Al", "Al", "Al", "Al", "Al", "Al", "Au", "Au", "Au", "Au", "Al", "Al", "Al", "Al", "Al", "Al", "Al", "Al", "Au", "Au", "Au", "Au"], "cartesian_positions_angstrom": [[1.921, 8.954, -15.21], [6.122, 8.953, -15.209], [6.157, 11.779, -15.114], [1.884, 11.78, -15.114], [2.308, 2.989, -15.03], [5.731, 2.992, -15.029], [4.021, 7.491, -15.159], [0.008, 7.241, -15.144], [5.714, 5.675, -14.938], [2.331, 5.671, -14.934], [4.021, 1.147, -15.072], [0.006, 4.438, -15.028], [0.005, 1.575, -14.88], [4.021, 10.277, -14.199], [0.007, 10.283, -13.986], [4.019, 4.143, -13.343], [4.016, 8.244, -12.725], [0.001, 8.084, -12.743], [4.016, 0.18, -12.68], [0.001, 0.357, -12.619], [0.004, 3.43, -12.728], [5.946, 3.974, -11.529], [2.091, 3.974, -11.528], [2.008, 8.03, -11.33], [6.022, 8.03, -11.329], [6.006, 0.073, -11.259], [2.026, 0.072, -11.26], [6.027, 5.938, -10.007], [2.004, 5.938, -10.007], [2.058, 2.107, -9.908], [5.974, 2.108, -9.908], [2.006, 10.053, -9.911], [6.024, 10.054, -9.911], [8.03, 6.003, -8.57], [4.016, 5.991, -8.574], [0.001, 2.068, -8.54], [0.001, 10.054, -8.508], [4.015, 10.041, -8.506], [4.016, 2.036, -8.454], [8.03, 8.017, -7.119], [4.016, 8.004, -7.124], [8.03, 4.035, -7.09], [0.001, 0.04, -7.113], [4.016, 4.042, -7.067], [4.016, 0.004, -7.075], [6.032, 0.004, -5.675], [6.028, 4.024, -5.665], [6.022, 8.022, -5.691], [1.999, 0.004, -5.675], [2.003, 4.024, -5.665], [2.009, 8.022, -5.691], [6.022, 10.037, -4.256], [6.022, 2.007, -4.256], [6.022, 6.022, -4.256], [2.007, 10.037, -4.256], [2.007, 2.007, -4.256], [2.007, 6.022, -4.256], [0.0, 10.037, -2.844], [0.0, 2.007, -2.844], [0.0, 6.022, -2.844], [4.015, 10.037, -2.844], [4.015, 2.007, -2.844], [4.015, 6.022, -2.844], [0.0, 0.0, -1.422], [8.029, 4.015, -1.422], [8.029, 8.029, -1.422], [4.015, 12.044, -1.422], [4.015, 4.015, -1.422], [4.015, 8.029, -1.422], [6.022, 0.0, 0.0], [6.022, 4.015, 0.0], [6.022, 8.029, 0.0], [2.007, 0.0, 0.0], [2.007, 4.015, 0.0], [2.007, 8.029, 0.0], [6.022, 10.037, 1.411], [6.022, 2.007, 1.411], [6.022, 6.022, 1.411], [2.007, 10.037, 1.411], [2.007, 2.007, 1.411], [2.007, 6.022, 1.411], [0.0, 10.037, 2.822], [0.0, 2.007, 2.822], [0.0, 6.022, 2.822], [4.015, 10.037, 2.822], [4.015, 2.007, 2.822], [4.015, 6.022, 2.822], [0.0, 0.0, 4.245], [8.029, 4.015, 4.245], [8.029, 8.029, 4.245], [4.015, 12.044, 4.245], [4.015, 4.015, 4.245], [4.015, 8.029, 4.245], [6.022, 0.047, 5.684], [6.022, 3.999, 5.642], [6.022, 8.033, 5.692], [2.007, 0.026, 5.663], [2.007, 3.997, 5.646], [2.007, 8.06, 5.668], [2.008, 6.02, 7.029], [2.007, 10.084, 7.086], [6.022, 10.081, 7.081], [6.022, 5.974, 7.072], [2.006, 2.012, 7.118], [6.02, 2.059, 7.15], [0.014, 5.912, 8.438], [4.001, 5.911, 8.439], [8.028, 10.11, 8.521], [4.014, 10.11, 8.521], [0.009, 2.131, 8.565], [4.002, 2.131, 8.566], [4.012, 7.971, 9.7], [0.004, 7.971, 9.7], [-0.001, 0.108, 9.935], [4.013, 0.107, 9.935], [0.723, 4.081, 10.039], [3.284, 4.08, 10.039], [6.023, 7.801, 11.063], [2.008, 7.828, 11.076], [6.02, 0.316, 11.498], [2.005, 0.298, 11.495], [6.018, 2.621, 12.638], [2.003, 2.593, 12.629], [3.999, 4.27, 12.581], [8.038, 4.27, 12.582], [6.018, 5.891, 12.627], [2.003, 5.94, 12.657], [8.025, 10.868, 12.895], [4.021, 10.867, 12.895], [6.022, 9.311, 12.938], [2.007, 9.325, 12.959], [4.009, 5.864, 14.732], [8.028, 5.863, 14.732], [6.019, 7.494, 14.814], [2.004, 7.514, 14.842], [4.015, 2.976, 14.779], [8.017, 2.976, 14.779], [4.015, 9.076, 14.916], [8.024, 9.076, 14.916], [6.015, 1.43, 15.017], [2.001, 1.414, 14.992], [8.017, -0.06, 15.172], [4.013, -0.06, 15.172], [6.016, -0.063, 17.144], [6.017, 6.001, 16.96], [2.002, -0.077, 17.149], [2.002, 6.047, 16.985], [2.002, 2.846, 17.108], [2.002, 8.843, 17.103], [6.017, 2.891, 17.124], [6.017, 8.836, 17.065], [8.019, 10.396, 17.137], [8.042, 4.427, 16.973], [4.014, 10.396, 17.136], [3.991, 4.427, 16.973], [4.026, 8.943, 19.239], [4.0, 2.99, 19.212], [8.007, 8.943, 19.239], [8.032, 2.99, 19.212], [8.015, 11.886, 19.263], [8.039, 5.814, 19.204], [4.017, 11.886, 19.264], [3.993, 5.814, 19.204], [6.016, 7.351, 19.16], [6.016, 1.432, 19.239], [2.002, 7.389, 19.22], [2.002, 1.408, 19.234], [2.002, 6.027, 21.4], [2.003, -0.093, 21.35], [6.016, 5.943, 21.282], [6.017, 0.086, 21.462], [6.017, 8.716, 21.355], [6.016, 2.833, 21.377], [2.002, 8.884, 21.335], [2.002, 2.709, 21.443], [3.952, 4.38, 21.43], [4.085, 10.427, 21.384], [8.08, 4.38, 21.43], [7.951, 10.428, 21.384]]}}, {"contact_face": "(100)", "contact_strains_percent": [-5.5, -5.5], "area_angstrom2": 64.5, "formula": "Al48As36Au16Ga16", "electron_barrier_eV": 1.37, "hole_barrier_eV": 0.37, "interface_energy_J_per_m2": 0.84, "k_mesh": [4, 4, 1], "largest_force_eV_per_angstrom": 0.026, "relaxation_settled": true, "thickest_mixed_layer_angstrom": 0.0, "contact_atoms": 48, "contact_atoms_over_3.6_angstrom_from_the_semiconductors": 40, "structure_from_the_learned_potential": {"lattice_angstrom": [[8.029, 0.0, 0.0], [0.0, 8.029, 0.0], [2.01, 1.963, 38.537]], "species": ["Al", "Al", "Al", "Al", "Al", "Al", "Al", "Al", "Au", "Au", "Au", "Au", "Al", "Al", "Al", "Al", "As", "As", "As", "As", "Al", "Al", "Al", "Al", "As", "As", "As", "As", "Ga", "Ga", "Ga", "Ga", "As", "As", "As", "As", "Al", "Al", "Al", "Al", "As", "As", "As", "As", "Ga", "Ga", "Ga", "Ga", "As", "As", "As", "As", "Al", "Al", "Al", "Al", "As", "As", "As", "As", "Ga", "Ga", "Ga", "Ga", "As", "As", "As", "As", "Al", "Al", "Al", "Al", "As", "As", "As", "As", "Ga", "Ga", "Ga", "Ga", "As", "As", "As", "As", "Al", "Al", "Al", "Al", "Au", "Au", "Au", "Au", "Al", "Al", "Al", "Al", "Al", "Al", "Al", "Al", "Au", "Au", "Au", "Au", "Al", "Al", "Al", "Al", "Al", "Al", "Al", "Al", "Au", "Au", "Au", "Au"], "cartesian_positions_angstrom": [[6.012, 6.032, -16.015], [1.997, 2.017, -16.014], [6.012, 2.017, -16.014], [4.004, 4.022, -15.999], [4.004, 0.008, -15.999], [8.018, 4.022, -15.999], [8.018, 0.008, -15.999], [1.997, 6.032, -16.013], [8.022, 2.015, -14.419], [4.008, 6.03, -14.419], [8.021, 6.03, -14.419], [4.007, 2.015, -14.419], [4.013, 4.023, -12.813], [8.028, 4.023, -12.813], [8.028, 0.008, -12.813], [4.013, 0.008, -12.813], [2.005, 8.037, -11.359], [2.005, 4.023, -11.359], [6.02, 4.022, -11.36], [6.02, 8.038, -11.359], [6.023, 6.03, -9.94], [2.008, 2.016, -9.94], [6.023, 2.016, -9.94], [2.008, 6.03, -9.94], [4.015, 2.012, -8.52], [0.001, 2.012, -8.521], [4.015, 6.027, -8.521], [8.03, 6.027, -8.521], [4.016, 8.033, -7.099], [4.016, 4.019, -7.099], [8.031, 8.034, -7.099], [0.002, 4.019, -7.099], [6.024, 0.0, -5.667], [6.024, 4.015, -5.667], [2.01, 0.0, -5.667], [2.01, 4.015, -5.667], [6.022, 6.022, -4.256], [6.022, 2.007, -4.256], [2.007, 6.022, -4.256], [2.007, 2.007, -4.256], [0.0, 6.022, -2.844], [0.0, 2.007, -2.844], [4.015, 6.022, -2.844], [4.015, 2.007, -2.844], [0.0, 0.0, -1.422], [0.0, 4.015, -1.422], [4.015, 0.0, -1.422], [4.015, 4.015, -1.422], [6.022, 0.0, 0.0], [6.022, 4.015, 0.0], [2.007, 0.0, 0.0], [2.007, 4.015, 0.0], [6.022, 6.022, 1.411], [6.022, 2.007, 1.411], [2.007, 6.022, 1.411], [2.007, 2.007, 1.411], [0.0, 6.022, 2.822], [0.0, 2.007, 2.822], [4.015, 6.022, 2.822], [4.015, 2.007, 2.822], [0.0, 0.0, 4.245], [0.0, 4.015, 4.245], [4.015, 0.0, 4.245], [4.015, 4.015, 4.245], [6.022, -0.003, 5.674], [6.022, 4.011, 5.673], [2.008, -0.003, 5.673], [2.008, 4.011, 5.673], [2.006, 2.004, 7.088], [6.021, 2.004, 7.089], [6.021, 6.018, 7.089], [2.006, 6.019, 7.087], [8.029, 2.001, 8.497], [4.013, 6.015, 8.497], [4.013, 2.001, 8.497], [8.029, 6.015, 8.496], [8.028, 4.008, 9.933], [4.015, 4.008, 9.933], [4.015, 8.022, 9.933], [-0.001, 8.023, 9.933], [6.022, 4.004, 11.364], [2.007, 4.004, 11.362], [6.022, 8.019, 11.364], [2.007, 8.019, 11.362], [6.016, 1.997, 12.8], [2.002, 6.012, 12.8], [6.016, 6.012, 12.8], [2.002, 1.997, 12.8], [8.024, 5.989, 14.403], [4.009, 5.99, 14.402], [4.009, 1.974, 14.403], [8.024, 1.975, 14.403], [8.022, 3.981, 15.992], [2.001, 5.985, 15.982], [4.008, 3.981, 15.99], [6.016, 5.985, 15.982], [6.016, 1.97, 15.982], [2.001, 1.97, 15.982], [4.008, 7.995, 15.992], [8.022, 7.996, 15.991], [2.001, 7.992, 17.634], [2.002, 3.977, 17.634], [6.016, 7.992, 17.634], [6.015, 3.977, 17.634], [2.0, 1.972, 19.258], [2.0, 5.986, 19.258], [6.014, 1.972, 19.258], [6.014, 5.986, 19.258], [4.006, 7.994, 19.26], [4.006, 3.98, 19.261], [8.021, 7.994, 19.261], [8.021, 3.98, 19.26], [8.022, 5.986, 20.886], [8.022, 1.972, 20.886], [4.008, 5.987, 20.887], [4.008, 1.972, 20.887]]}, "structure_relaxed_in_r2scan": {"lattice_angstrom": [[8.029, 0.0, 0.0], [0.0, 8.029, 0.0], [2.011, 1.963, 38.4]], "species": ["Al", "Al", "Al", "Al", "Al", "Al", "Al", "Al", "Au", "Au", "Au", "Au", "Al", "Al", "Al", "Al", "As", "As", "As", "As", "Al", "Al", "Al", "Al", "As", "As", "As", "As", "Ga", "Ga", "Ga", "Ga", "As", "As", "As", "As", "Al", "Al", "Al", "Al", "As", "As", "As", "As", "Ga", "Ga", "Ga", "Ga", "As", "As", "As", "As", "Al", "Al", "Al", "Al", "As", "As", "As", "As", "Ga", "Ga", "Ga", "Ga", "As", "As", "As", "As", "Al", "Al", "Al", "Al", "As", "As", "As", "As", "Ga", "Ga", "Ga", "Ga", "As", "As", "As", "As", "Al", "Al", "Al", "Al", "Au", "Au", "Au", "Au", "Al", "Al", "Al", "Al", "Al", "Al", "Al", "Al", "Au", "Au", "Au", "Au", "Al", "Al", "Al", "Al", "Al", "Al", "Al", "Al", "Au", "Au", "Au", "Au"], "cartesian_positions_angstrom": [[6.014, 6.028, -16.011], [2.0, 2.014, -16.011], [6.014, 2.014, -16.011], [4.005, 4.021, -15.998], [4.005, 0.006, -15.998], [8.02, 4.021, -15.998], [8.02, 0.006, -15.998], [2.0, 6.028, -16.011], [8.023, 2.014, -14.412], [4.008, 6.028, -14.412], [8.023, 6.028, -14.412], [4.008, 2.014, -14.412], [4.014, 4.021, -12.794], [8.029, 4.021, -12.794], [8.029, 0.006, -12.794], [4.014, 0.006, -12.794], [2.007, 8.035, -11.375], [2.007, 4.02, -11.376], [6.022, 4.02, -11.376], [6.022, 8.035, -11.376], [6.022, 6.027, -9.955], [2.007, 2.013, -9.954], [6.022, 2.013, -9.955], [2.007, 6.027, -9.955], [4.015, 2.01, -8.53], [0.0, 2.011, -8.53], [4.015, 6.026, -8.53], [8.03, 6.026, -8.53], [4.015, 8.032, -7.103], [4.015, 4.018, -7.103], [8.03, 8.032, -7.103], [0.0, 4.018, -7.103], [6.022, 0.001, -5.678], [6.022, 4.015, -5.678], [2.008, 0.001, -5.677], [2.008, 4.015, -5.678], [6.022, 6.022, -4.256], [6.022, 2.007, -4.256], [2.007, 6.022, -4.256], [2.007, 2.007, -4.256], [0.0, 6.022, -2.844], [0.0, 2.007, -2.844], [4.015, 6.022, -2.844], [4.015, 2.007, -2.844], [0.0, 0.0, -1.422], [0.0, 4.015, -1.422], [4.015, 0.0, -1.422], [4.015, 4.015, -1.422], [6.022, 0.0, 0.0], [6.022, 4.015, 0.0], [2.007, 0.0, 0.0], [2.007, 4.015, 0.0], [6.022, 6.022, 1.411], [6.022, 2.007, 1.411], [2.007, 6.022, 1.411], [2.007, 2.007, 1.411], [0.0, 6.022, 2.822], [0.0, 2.007, 2.822], [4.015, 6.022, 2.822], [4.015, 2.007, 2.822], [0.0, 0.0, 4.245], [0.0, 4.015, 4.245], [4.015, 0.0, 4.245], [4.015, 4.015, 4.245], [6.022, -0.002, 5.674], [6.022, 4.012, 5.674], [2.007, -0.002, 5.674], [2.007, 4.012, 5.673], [2.006, 2.005, 7.098], [6.021, 2.005, 7.099], [6.021, 6.019, 7.098], [2.006, 6.019, 7.097], [8.029, 2.003, 8.525], [4.013, 6.017, 8.524], [4.013, 2.003, 8.525], [8.029, 6.017, 8.524], [8.027, 4.01, 9.953], [4.013, 4.01, 9.954], [4.013, 8.024, 9.954], [-0.003, 8.024, 9.954], [6.02, 4.008, 11.382], [2.005, 4.008, 11.381], [6.02, 8.023, 11.382], [2.005, 8.023, 11.381], [6.017, 2.001, 12.8], [2.002, 6.016, 12.8], [6.017, 6.016, 12.8], [2.002, 2.001, 12.8], [8.024, 5.993, 14.42], [4.01, 5.993, 14.42], [4.01, 1.978, 14.42], [8.024, 1.978, 14.42], [8.024, 3.983, 16.025], [2.002, 5.987, 16.01], [4.009, 3.983, 16.025], [6.017, 5.987, 16.01], [6.017, 1.972, 16.01], [2.002, 1.972, 16.01], [4.009, 7.998, 16.025], [8.024, 7.998, 16.026], [2.002, 7.993, 17.613], [2.002, 3.978, 17.613], [6.016, 7.993, 17.613], [6.016, 3.978, 17.613], [2.001, 1.97, 19.211], [2.001, 5.985, 19.211], [6.016, 1.97, 19.211], [6.016, 5.985, 19.211], [4.009, 7.992, 19.21], [4.009, 3.977, 19.21], [8.023, 7.992, 19.21], [8.023, 3.977, 19.21], [8.024, 5.984, 20.807], [8.024, 1.97, 20.807], [4.009, 5.984, 20.807], [4.009, 1.97, 20.807]]}}, {"contact_face": "(110)", "contact_strains_percent": [0.2, -5.5], "area_angstrom2": 96.7, "formula": "Al78As53Au28Ga25", "electron_barrier_eV": 0.9, "hole_barrier_eV": 0.84, "interface_energy_J_per_m2": 1.15, "rough_electron_barriers_at_the_semiconductors_upper_and_lower_faces_from_the_field_in_its_middle_eV": [0.96, 0.84], "k_mesh": [6, 2, 1], "largest_force_eV_per_angstrom": 0.056, "relaxation_settled": true, "thickest_mixed_layer_angstrom": 0.0, "contact_atoms": 82, "contact_atoms_over_3.6_angstrom_from_the_semiconductors": 60, "structure_from_the_learned_potential": {"lattice_angstrom": [[4.015, 4.015, 0.0], [-12.044, 12.044, 0.0], [-3.818, 0.312, 39.752]], "species": ["Al", "Al", "Al", "Al", "Al", "Al", "Au", "Au", "Al", "Al", "Au", "Au", "Au", "Au", "Au", "Au", "Al", "Al", "Al", "Al", "Al", "Al", "Al", "As", "As", "As", "As", "As", "As", "Al", "Al", "Al", "Al", "Al", "Al", "As", "As", "As", "As", "As", "As", "Ga", "Ga", "Ga", "Ga", "Ga", "Ga", "As", "As", "As", "As", "As", "As", "Al", "Al", "Al", "Al", "Al", "Al", "As", "As", "As", "As", "As", "As", "Ga", "Ga", "Ga", "Ga", "Ga", "Ga", "As", "As", "As", "As", "As", "As", "Al", "Al", "Al", "Al", "Al", "Al", "As", "As", "As", "As", "As", "As", "Ga", "Ga", "Ga", "Ga", "Ga", "Ga", "As", "As", "As", "As", "As", "As", "Al", "Al", "Al", "Al", "Al", "Al", "As", "As", "As", "As", "As", "As", "Ga", "Ga", "Ga", "Ga", "Ga", "Ga", "Ga", "As", "As", "As", "As", "As", "Al", "Al", "Al", "Al", "Al", "Al", "Al", "Au", "Au", "Au", "Au", "Au", "Au", "Au", "Al", "Au", "Al", "Al", "Al", "Al", "Al", "Al", "Al", "Al", "Al", "Al", "Al", "Al", "Al", "Al", "Al", "Au", "Au", "Au", "Au", "Al", "Al", "Al", "Al", "Al", "Al", "Al", "Al", "Au", "Au", "Au", "Au", "Al", "Al", "Al", "Al", "Al", "Al", "Al", "Al", "Au", "Au", "Au", "Au"], "cartesian_positions_angstrom": [[-11.352, 11.899, -15.73], [-0.44, 4.477, -15.7], [-6.435, 10.662, -15.649], [-3.414, 7.583, -15.621], [-5.415, 5.635, -15.617], [-8.489, 8.719, -15.568], [-5.952, 8.149, -15.575], [-2.917, 5.069, -15.508], [-2.418, 2.523, -15.384], [-9.356, 13.828, -15.324], [-8.893, 11.234, -15.401], [0.11, 2.151, -14.878], [-7.12, 14.066, -14.023], [-0.59, 6.384, -14.059], [-2.444, 8.632, -13.533], [-5.5, 11.681, -13.53], [-4.953, 9.205, -13.508], [-7.022, 7.144, -13.486], [-0.027, 0.264, -13.051], [0.062, 4.008, -13.02], [-8.191, 12.031, -12.961], [-3.8, 4.619, -12.93], [-3.796, 7.043, -12.039], [2.035, 4.042, -11.55], [-10.143, 12.097, -11.485], [-1.88, 3.958, -11.475], [-6.003, 8.049, -11.35], [-6.313, 12.043, -11.201], [-1.667, 8.01, -11.093], [2.018, 2.058, -10.039], [2.036, 5.992, -10.03], [-10.116, 10.12, -9.976], [-1.907, 5.856, -9.91], [-6.105, 10.058, -9.857], [-6.012, 6.033, -9.806], [0.018, 2.015, -8.595], [-8.076, 14.093, -8.545], [0.083, 5.991, -8.518], [-8.122, 10.033, -8.507], [-3.943, 6.028, -8.497], [-4.053, 10.049, -8.49], [-0.006, 0.033, -7.116], [-8.064, 12.074, -7.112], [0.036, 3.984, -7.102], [0.032, 8.004, -7.09], [-3.983, 8.03, -7.064], [-8.076, 8.05, -7.059], [-6.064, 12.044, -5.663], [-10.052, 12.049, -5.676], [-1.977, 8.03, -5.665], [-6.026, 8.028, -5.681], [2.023, 4.015, -5.665], [-1.978, 4.012, -5.675], [-6.022, 10.037, -4.256], [-10.037, 10.037, -4.256], [-2.007, 6.022, -4.256], [-6.022, 6.022, -4.256], [2.007, 2.007, -4.256], [-2.007, 2.007, -4.256], [-4.015, 10.037, -2.844], [-8.029, 10.037, -2.844], [0.0, 6.022, -2.844], [-4.015, 6.022, -2.844], [-8.029, 14.051, -2.844], [0.0, 2.007, -2.844], [-8.029, 8.029, -1.422], [-8.029, 12.044, -1.422], [-4.015, 4.015, -1.422], [-4.015, 8.029, -1.422], [0.0, 0.0, -1.422], [0.0, 4.015, -1.422], [-6.022, 12.044, 0.0], [-10.037, 12.044, 0.0], [-2.007, 8.029, 0.0], [-6.022, 8.029, 0.0], [2.007, 4.015, 0.0], [-2.007, 4.015, 0.0], [-6.022, 10.037, 1.411], [-10.037, 10.037, 1.411], [-2.007, 6.022, 1.411], [-6.022, 6.022, 1.411], [2.007, 2.007, 1.411], [-2.007, 2.007, 1.411], [-4.015, 10.037, 2.822], [-8.029, 10.037, 2.822], [0.0, 6.022, 2.822], [-4.015, 6.022, 2.822], [-8.029, 14.051, 2.822], [0.0, 2.007, 2.822], [-8.029, 8.029, 4.245], [-8.029, 12.044, 4.245], [-4.015, 4.015, 4.245], [-4.015, 8.029, 4.245], [0.0, 0.0, 4.245], [0.0, 4.015, 4.245], [-6.014, 12.06, 5.675], [-10.05, 12.042, 5.677], [-2.001, 8.027, 5.681], [-6.016, 8.002, 5.656], [1.996, 4.016, 5.681], [-2.0, 4.001, 5.687], [-5.977, 10.018, 7.022], [1.954, 2.006, 7.078], [-1.968, 6.016, 7.08], [-6.033, 14.063, 7.104], [-6.015, 6.018, 7.095], [1.996, 6.011, 7.111], [-7.955, 10.065, 8.426], [-8.105, 14.063, 8.493], [-3.975, 6.032, 8.483], [-4.019, 10.003, 8.506], [0.007, 6.025, 8.563], [-0.03, 1.98, 8.566], [-8.017, 8.061, 9.824], [-8.119, 12.055, 9.902], [-4.036, 4.069, 9.938], [-3.949, 7.999, 9.959], [-0.093, 3.988, 9.969], [3.961, 3.991, 10.01], [-10.069, 11.306, 11.229], [-6.037, 7.847, 11.224], [-5.952, 12.652, 11.249], [1.894, 4.053, 11.463], [-1.948, 8.013, 11.458], [-2.05, 4.143, 11.492], [1.483, 6.122, 12.816], [-5.984, 6.002, 12.902], [-1.678, 6.109, 13.042], [0.376, 0.386, 13.255], [2.378, 2.465, 13.372], [-6.67, 11.496, 13.374], [-8.694, 9.556, 13.348], [-6.172, 9.003, 13.422], [-9.16, 12.055, 13.487], [-0.145, 2.882, 13.426], [-3.934, 7.165, 13.93], [0.214, 6.418, 15.003], [-2.718, 9.477, 15.328], [3.355, 3.533, 15.496], [-4.153, 4.994, 15.332], [-5.651, 12.527, 15.488], [-5.195, 9.988, 15.512], [-1.283, 2.018, 15.505], [-7.169, 7.965, 15.525], [-10.19, 11.032, 15.598], [-8.163, 13.049, 15.594], [0.82, 3.956, 15.534], [-2.126, 7.024, 15.684], [-6.669, 11.5, 17.664], [2.318, 2.513, 17.688], [-0.685, 5.475, 17.594], [-3.688, 8.473, 17.641], [0.318, 0.455, 17.719], [-2.786, 3.405, 17.546], [-5.743, 6.418, 17.605], [-8.713, 9.503, 17.693], [-0.237, 2.965, 17.655], [-3.23, 5.911, 17.645], [-6.193, 8.968, 17.674], [-9.189, 12.034, 17.726], [-10.222, 11.01, 19.856], [-1.198, 1.982, 19.87], [-4.203, 4.959, 19.851], [-7.202, 7.961, 19.822], [0.78, 3.942, 19.862], [-2.233, 6.931, 19.84], [-5.225, 9.968, 19.849], [-8.217, 13.014, 19.88], [0.294, 6.459, 19.843], [-2.708, 9.454, 19.828], [-5.702, 12.496, 19.846], [3.311, 3.483, 19.891], [2.327, 2.494, 22.068], [-0.688, 5.528, 22.11], [-3.689, 8.445, 22.018], [-6.724, 11.479, 21.995], [-2.726, 3.384, 22.122], [-5.732, 6.418, 22.01], [-8.742, 9.473, 22.017], [0.261, 0.473, 22.093], [-3.187, 5.931, 22.069], [-6.219, 8.945, 22.004], [-9.242, 12.013, 22.014], [-0.219, 2.988, 22.09]]}, "structure_relaxed_in_r2scan": {"lattice_angstrom": [[4.015, 4.015, 0.0], [-12.044, 12.044, 0.0], [-3.779, 0.32, 39.641]], "species": ["Al", "Al", "Al", "Al", "Al", "Al", "Au", "Au", "Al", "Al", "Au", "Au", "Au", "Au", "Au", "Au", "Al", "Al", "Al", "Al", "Al", "Al", "Al", "As", "As", "As", "As", "As", "As", "Al", "Al", "Al", "Al", "Al", "Al", "As", "As", "As", "As", "As", "As", "Ga", "Ga", "Ga", "Ga", "Ga", "Ga", "As", "As", "As", "As", "As", "As", "Al", "Al", "Al", "Al", "Al", "Al", "As", "As", "As", "As", "As", "As", "Ga", "Ga", "Ga", "Ga", "Ga", "Ga", "As", "As", "As", "As", "As", "As", "Al", "Al", "Al", "Al", "Al", "Al", "As", "As", "As", "As", "As", "As", "Ga", "Ga", "Ga", "Ga", "Ga", "Ga", "As", "As", "As", "As", "As", "As", "Al", "Al", "Al", "Al", "Al", "Al", "As", "As", "As", "As", "As", "As", "Ga", "Ga", "Ga", "Ga", "Ga", "Ga", "Ga", "As", "As", "As", "As", "As", "Al", "Al", "Al", "Al", "Al", "Al", "Al", "Au", "Au", "Au", "Au", "Au", "Au", "Au", "Al", "Au", "Al", "Al", "Al", "Al", "Al", "Al", "Al", "Al", "Al", "Al", "Al", "Al", "Al", "Al", "Al", "Au", "Au", "Au", "Au", "Al", "Al", "Al", "Al", "Al", "Al", "Al", "Al", "Au", "Au", "Au", "Au", "Al", "Al", "Al", "Al", "Al", "Al", "Al", "Al", "Au", "Au", "Au", "Au"], "cartesian_positions_angstrom": [[-11.339, 11.865, -15.701], [-0.494, 4.5, -15.638], [-6.419, 10.696, -15.607], [-3.447, 7.614, -15.564], [-5.456, 5.686, -15.604], [-8.471, 8.709, -15.587], [-5.953, 8.193, -15.535], [-2.963, 5.108, -15.491], [-2.468, 2.553, -15.368], [-9.345, 13.808, -15.316], [-8.883, 11.22, -15.403], [0.089, 2.138, -14.965], [-7.124, 14.045, -13.982], [-0.58, 6.36, -13.942], [-2.386, 8.644, -13.52], [-5.467, 11.753, -13.497], [-4.905, 9.237, -13.496], [-7.0, 7.156, -13.471], [-0.048, 0.248, -13.061], [0.094, 3.956, -13.023], [-8.223, 12.011, -12.946], [-3.779, 4.628, -12.871], [-3.769, 7.043, -12.037], [2.042, 4.029, -11.53], [-10.167, 12.105, -11.478], [-1.844, 3.933, -11.468], [-5.979, 8.044, -11.353], [-6.373, 12.046, -11.186], [-1.64, 8.001, -11.089], [2.016, 2.053, -10.03], [2.027, 5.973, -10.024], [-10.128, 10.124, -9.983], [-1.906, 5.842, -9.926], [-6.089, 10.052, -9.873], [-5.999, 6.035, -9.821], [0.013, 2.013, -8.579], [-8.076, 14.096, -8.528], [0.073, 5.987, -8.508], [-8.118, 10.024, -8.522], [-3.94, 6.015, -8.494], [-4.043, 10.045, -8.501], [-0.011, 0.03, -7.108], [-8.06, 12.062, -7.123], [0.03, 3.985, -7.1], [0.026, 8.004, -7.089], [-3.983, 8.026, -7.074], [-8.074, 8.042, -7.072], [-6.062, 12.043, -5.669], [-10.05, 12.048, -5.677], [-1.982, 8.03, -5.664], [-6.027, 8.029, -5.685], [2.016, 4.015, -5.662], [-1.982, 4.011, -5.673], [-6.022, 10.037, -4.256], [-10.037, 10.037, -4.256], [-2.007, 6.022, -4.256], [-6.022, 6.022, -4.256], [2.007, 2.007, -4.256], [-2.007, 2.007, -4.256], [-4.015, 10.037, -2.844], [-8.029, 10.037, -2.844], [0.0, 6.022, -2.844], [-4.015, 6.022, -2.844], [-8.029, 14.051, -2.844], [0.0, 2.007, -2.844], [-8.029, 8.029, -1.422], [-8.029, 12.044, -1.422], [-4.015, 4.015, -1.422], [-4.015, 8.029, -1.422], [0.0, 0.0, -1.422], [0.0, 4.015, -1.422], [-6.022, 12.044, 0.0], [-10.037, 12.044, 0.0], [-2.007, 8.029, 0.0], [-6.022, 8.029, 0.0], [2.007, 4.015, 0.0], [-2.007, 4.015, 0.0], [-6.022, 10.037, 1.411], [-10.037, 10.037, 1.411], [-2.007, 6.022, 1.411], [-6.022, 6.022, 1.411], [2.007, 2.007, 1.411], [-2.007, 2.007, 1.411], [-4.015, 10.037, 2.822], [-8.029, 10.037, 2.822], [0.0, 6.022, 2.822], [-4.015, 6.022, 2.822], [-8.029, 14.051, 2.822], [0.0, 2.007, 2.822], [-8.029, 8.029, 4.245], [-8.029, 12.044, 4.245], [-4.015, 4.015, 4.245], [-4.015, 8.029, 4.245], [0.0, 0.0, 4.245], [0.0, 4.015, 4.245], [-6.019, 12.051, 5.671], [-10.056, 12.032, 5.667], [-2.001, 8.027, 5.678], [-6.02, 8.001, 5.654], [1.994, 4.014, 5.676], [-2.001, 3.998, 5.681], [-5.996, 10.013, 7.037], [1.939, 1.994, 7.077], [-1.97, 6.012, 7.087], [-6.052, 14.053, 7.113], [-6.024, 6.018, 7.106], [1.997, 6.007, 7.121], [-7.981, 10.053, 8.437], [-8.131, 14.036, 8.481], [-3.978, 6.037, 8.483], [-4.032, 9.994, 8.516], [0.007, 6.026, 8.571], [-0.034, 1.976, 8.576], [-8.051, 8.049, 9.839], [-8.147, 12.04, 9.942], [-4.029, 4.079, 9.945], [-3.95, 7.994, 9.976], [-0.1, 3.992, 9.988], [3.955, 3.956, 9.998], [-10.123, 11.236, 11.232], [-6.049, 7.807, 11.204], [-5.981, 12.634, 11.268], [1.889, 4.095, 11.49], [-1.941, 8.013, 11.465], [-2.052, 4.163, 11.502], [1.498, 6.152, 12.852], [-6.003, 5.994, 12.905], [-1.724, 6.113, 13.064], [0.342, 0.415, 13.275], [2.372, 2.487, 13.4], [-6.686, 11.502, 13.408], [-8.668, 9.566, 13.357], [-6.129, 9.0, 13.397], [-9.187, 12.063, 13.433], [-0.121, 2.91, 13.456], [-3.965, 7.172, 13.945], [0.259, 6.454, 15.074], [-2.704, 9.524, 15.384], [3.38, 3.512, 15.513], [-4.136, 5.013, 15.364], [-5.641, 12.529, 15.475], [-5.195, 9.996, 15.51], [-1.244, 1.983, 15.511], [-7.169, 8.012, 15.53], [-10.185, 10.994, 15.561], [-8.155, 13.025, 15.534], [0.852, 3.971, 15.553], [-2.101, 7.054, 15.669], [-6.664, 11.509, 17.632], [2.335, 2.505, 17.675], [-0.666, 5.483, 17.598], [-3.684, 8.49, 17.646], [0.323, 0.468, 17.709], [-2.752, 3.426, 17.563], [-5.721, 6.451, 17.636], [-8.696, 9.489, 17.68], [-0.223, 2.973, 17.651], [-3.202, 5.934, 17.627], [-6.179, 8.984, 17.655], [-9.189, 12.022, 17.655], [-10.212, 11.008, 19.797], [-1.187, 1.976, 19.854], [-4.202, 4.974, 19.818], [-7.191, 7.977, 19.797], [0.805, 3.947, 19.825], [-2.229, 6.943, 19.826], [-5.216, 9.971, 19.815], [-8.204, 13.015, 19.81], [0.3, 6.466, 19.845], [-2.702, 9.463, 19.804], [-5.705, 12.49, 19.8], [3.321, 3.477, 19.845], [2.35, 2.488, 21.998], [-0.694, 5.533, 22.098], [-3.699, 8.461, 21.961], [-6.693, 11.493, 21.952], [-2.711, 3.398, 22.102], [-5.722, 6.446, 21.934], [-8.729, 9.485, 21.936], [0.307, 0.479, 21.996], [-3.191, 5.936, 22.035], [-6.214, 8.955, 21.967], [-9.212, 12.015, 21.93], [-0.203, 3.003, 22.033]]}}], "notes_on_the_results": {"notes": ["the search could add or remove atoms at the chemical potentials given, as if from a reservoir, and the interface energy includes what that gained; had the two crystals been their only source, with pure elements left over or the alloy's proportions shifted, the same cells would give 1.07 J/m², or less if those elements reacted in turn", "along (001) this ordered alloy is a stack of pure planes, and the search tried only three of each face's four endings, so which parent compound's layer meets the contact, and a surplus of up to a plane, may come from that limit or from only a slight preference"]}, "run_times": ["structure search with the learned potential PET-MAD, 5 runs (116 to 184 atoms): 466 to 593 s each on 16 vCPUs (AMD EPYC, Intel Xeon).", "r²SCAN relaxation in our DFT code, 4 runs (116 to 184 atoms): 89 to 321 s each on 16 vCPUs (AMD EPYC, Intel Xeon).", "r²SCAN single point in our DFT code (137 atoms): 1,205 s on 16 vCPUs (AMD EPYC).", "r²SCAN single point in our DFT code, 2 runs (116 to 179 atoms): 287 to 564 s each on 16 vCPUs (Intel Xeon).", "r²SCAN single point in our DFT code (184 atoms): 332 s on 60 vCPUs (AMD EPYC)."]}